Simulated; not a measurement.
{"formula": "C9H9ClCuN5", "space_group": "P-1", "property": "orbital make-up of the electronic states", "method": {"name": "r²SCAN+rVV10, with Löwdin's projections of the states", "program": "our DFT code", "known_error": "In our tests on 61 crystals, our DFT code and VASP agreed within 0.05 eV on a centre and 1 point on a share nine times in ten, but another choice of orbitals often changes a share by 10 to 60% of itself, and typically moves a centre by 0.1 eV, or by 0.3 for an early metal's d and 0.7 for a metal's p."}, "notes": ["Our DFT code projects the states on free atoms' orbitals, made orthogonal by Löwdin's method, and our own script averages over energy, so counts and shares are approximate.", "A shell's centre is the mean energy of the middle 80% of its filled states, over all its element's atoms, and its marks are the means around their 10% and 90% points. Its count includes its share of the bonds, so a formally empty shell has one too.", "Energies are from the valence-band top, and states are counted down to −12 eV. A shell may have gaps between its marks, so its centre is a mean and needn't be a level. Weight in a distant band can pull a mark far out, and the centre too.", "The shares of the highest filled and the lowest empty state are means over any states that are degenerate with them. Those within 0.3 eV can differ, since a flatter band nearby can outweigh that state.", "The rest of the states lies in shells that aren't named, such as most elements' outer s, or in no orbital, as between the atoms. Most metals' empty p shells aren't projected on, so their neighbours' counts and shares take in part of that weight.", "The remaining notes are on the crystal's structure and ground state.", "r²SCAN binds monovalent Cu in halides too weakly against divalent Cu and the metal, by 0.3 to 0.5 eV for each Cu atom in our tests against measurement. So it makes the real CuCl, CuBr and CuI unstable, and halides with less Cu too stable.", "r²SCAN+rVV10 puts Cu's and Ag's filled d levels too high, so such a compound's gap is typically 0.6 to 1.1 eV too narrow, and can close."], "caution": "Some of these results are doubtful; see the notes after them.", "structure": {"cell": {"a": 7.215, "b": 7.451, "c": 9.702, "alpha": 82.77, "beta": 77.56, "gamma": 85.23}, "sites": [["Cu", "2i", 0.1623, 0.3305, 0.3871], ["C", "2i", 0.0796, 0.1458, 0.6637], ["C", "2i", 0.1729, 0.8103, 0.9277], ["C", "2i", 0.1957, 0.1094, 0.5211], ["C", "2i", 0.1983, 0.5871, 0.1337], ["C", "2i", 0.2828, 0.7157, 0.0267], ["C", "2i", 0.3689, 0.184, 0.4628], ["C", "2i", 0.4379, 0.3307, 0.8752], ["C", "2i", 0.4665, 0.547, 0.2301], ["C", "2i", 0.47, 0.7555, 0.0213], ["N", "2i", 0.0135, 0.212, 0.064], ["N", "2i", 0.0663, 0.0949, 0.1627], ["N", "2i", 0.0864, 0.9933, 0.7736], ["N", "2i", 0.239, 0.9398, 0.8252], ["N", "2i", 0.2875, 0.5055, 0.2341], ["H", "2i", 0.0708, 0.8287, 0.3383], ["H", "2i", 0.0551, 0.5481, 0.1401], ["H", "2i", 0.1289, 0.2634, 0.6989], ["H", "2i", 0.1598, -0.0083, 0.479], ["H", "2i", 0.2918, 0.3047, 0.8781], ["H", "2i", 0.4291, 0.2726, 0.5204], ["H", "2i", 0.4666, 0.1264, 0.3758], ["H", "2i", 0.4583, 0.1483, 0.0625], ["H", "2i", 0.4648, 0.5222, 0.6877], ["Cl", "2i", 0.1501, 0.614, 0.596]], "relaxed_in": "r²SCAN+rVV10", "starting_structure": "a measured one from the Crystallography Open Database"}, "values": {"filled_shells": {"Cu 3d": {"electrons_per_atom": 9.6, "centre_eV": -0.9, "lower_mark_eV": -2.9, "upper_mark_eV": -0.1}, "C 2p": {"electrons_per_atom": 2.8, "centre_eV": -5.4, "lower_mark_eV": -9.8, "upper_mark_eV": -1.8}, "N 2p": {"electrons_per_atom": 3.1, "centre_eV": -4.76, "lower_mark_eV": -9.8, "upper_mark_eV": -1.9}, "H 1s": {"electrons_per_atom": 0.7, "centre_eV": -6.11, "lower_mark_eV": -10.0, "upper_mark_eV": -3.3}, "Cl 3p": {"electrons_per_atom": 5.7, "centre_eV": -1.69, "lower_mark_eV": -3.2, "upper_mark_eV": -0.2}}, "shares_within_0.3_eV_of_the_valence_band_top_percent": {"Cu 3d": 60, "Cl 3p": 24, "C 2p": 8, "N 2p": 4, "H 1s": 1, "the rest": 3}, "shares_within_0.3_eV_of_the_conduction_band_bottom_percent": {"C 2p": 65, "N 2p": 28, "Cu 3d": 1, "H 1s": 1, "the rest": 5}, "shares_of_the_highest_filled_state_percent": {"Cu 3d": 53, "Cl 3p": 28, "C 2p": 13, "N 2p": 2, "H 1s": 1, "the rest": 3}, "shares_of_the_lowest_empty_state_percent": {"C 2p": 65, "N 2p": 28, "H 1s": 1, "Cu 3d": 1, "the rest": 6}}, "ground_state": {"method": "r²SCAN+rVV10", "program": "our DFT code", "energy_above_hull_meV_per_atom": 281, "magnetic_order": "none"}, "notes_on_the_results": {"notes": ["What a shell has below the lowest energy that is counted, as in the 2s bands of N, O and F, is left out, so its count can be short. That limit may run through a band here, so the marks and centres of H 1s may depend on it.", "The remaining notes are on the crystal's structure and ground state.", "Its volume ends 6% smaller than in the measured structure from which it began. The calculation leaves out thermal and zero-point expansion."]}, "run_times": {"this_property": ["Our DFT code, r²SCAN+rVV10 single point with density of states (50 atoms, 48 k-points, 384-point k-mesh for the density of states): 2.0 min on 16 vCPUs (AMD EPYC)."]}}